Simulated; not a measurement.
{"material": "amorphous As₅₀P₉Sb₉S₃₂", "nominal_atomic_percent": {"As": 50.0, "P": 9.0, "S": 32.0, "Sb": 9.0}, "how_its_cells_were_made": "A learned potential (a NEP) cooled 6 melts of about 100 atoms (starting temperature 1200 K) at 0.7 K/ps, under 0.3 GPa, and another, PET-MAD, annealed them. VASP, in r²SCAN+rVV10 without spin, then relaxed each glass's atoms and volume at 0 K. The melts were cooled under a load, which was chosen to bring six trial glasses near their measured densities. So fast a quench leaves more disorder than a real glass has, and the composition may really crystallise or unmix.", "cell": "Number 2 of 6. One cell's values scatter about the glass's.", "atoms_in_the_cell": {"As": 50, "P": 9, "S": 32, "Sb": 9}, "structure": {"method": "A learned potential's quench, last relaxed in r²SCAN+rVV10 by our DFT code.", "cubic_cell_side_angstrom": 13.746, "positions_angstrom": {"As": [[4.88, 11.63, 7.75], [13.06, 2.6, 12.19], [6.31, 4.19, 6.32], [10.14, 5.73, 3.27], [6.67, 7.3, 12.81], [11.27, 10.84, 8.29], [2.87, 12.84, 6.78], [6.7, 5.47, 9.42], [6.91, 0.57, 13.7], [7.23, 6.17, 1.27], [2.6, 10.94, 9.81], [0.4, 5.49, 6.8], [6.39, 10.94, 1.05], [7.41, 7.49, 4.72], [6.31, 12.23, 5.73], [12.91, 0.36, 0.82], [5.53, 10.19, 4.56], [4.0, 3.69, 6.81], [11.17, 1.18, 7.55], [13.17, 13.4, 7.48], [9.82, 8.34, 11.29], [0.88, 6.28, 1.88], [4.39, 5.57, 10.18], [1.2, 1.78, 5.88], [3.28, 5.69, 7.99], [2.09, 10.79, 5.49], [8.95, 7.37, 7.88], [2.81, 8.47, 9.36], [3.56, 11.51, 3.57], [12.19, 7.9, 5.7], [12.32, 12.65, 9.68], [1.36, 2.2, 8.29], [2.44, 1.08, 13.37], [8.2, 12.16, 13.59], [12.59, 2.26, 5.26], [12.43, 5.59, 4.23], [11.98, 4.42, 6.32], [1.25, 4.62, 8.94], [5.94, 13.74, 11.45], [2.6, 3.55, 4.81], [9.13, 12.15, 8.05], [1.22, 4.24, 12.58], [7.2, 11.55, 11.41], [10.11, 0.11, 9.6], [5.05, 13.08, 1.08], [5.33, 10.37, 12.6], [4.05, 12.56, 12.58], [13.34, 3.42, 3.16], [1.41, 13.11, 1.22], [4.05, 9.59, 6.51]], "P": [[3.66, 1.83, 8.2], [10.22, 13.2, 6.22], [7.85, 5.76, 11.43], [2.93, 7.36, 1.35], [7.53, 3.93, 12.6], [9.26, 8.99, 4.4], [11.96, 11.77, 6.19], [4.33, 13.26, 4.92], [13.09, 7.35, 7.78]], "S": [[11.66, 13.43, 2.57], [10.64, 10.46, 11.46], [8.38, 8.79, 13.02], [4.37, 2.66, 9.93], [11.67, 6.7, 9.29], [0.04, 5.94, 13.58], [6.34, 2.84, 4.51], [9.43, 3.89, 8.16], [8.51, 2.47, 11.64], [0.96, 1.08, 11.64], [1.73, 0.3, 3.24], [11.78, 3.31, 1.59], [7.9, 13.71, 3.03], [1.41, 7.79, 11.05], [8.54, 4.45, 0.61], [8.89, 5.79, 5.18], [10.38, 8.05, 2.93], [10.25, 8.93, 6.43], [4.8, 7.93, 10.21], [12.41, 12.58, 12.96], [12.47, 2.89, 9.96], [8.98, 10.86, 3.94], [2.48, 9.32, 0.89], [8.45, 8.88, 9.52], [4.22, 7.17, 2.88], [7.0, 8.07, 6.85], [1.76, 3.03, 0.69], [12.68, 8.87, 13.64], [3.7, 6.31, 13.48], [5.56, 3.45, 12.97], [0.7, 10.58, 8.61], [9.8, 2.64, 4.11]], "Sb": [[0.16, 8.96, 1.95], [0.37, 10.02, 11.05], [7.16, 2.9, 8.82], [4.91, 4.82, 1.36], [10.99, 10.84, 0.17], [9.94, 1.45, 1.98], [3.99, 1.63, 3.41], [8.21, 1.03, 5.15], [10.6, 4.53, 10.19]]}}, "density": {"method": "The volume that VASP's r²SCAN+rVV10 gave after the learned potential's quench.", "known_error": "It was about 4% under the measured density in 32 chalcogenide glasses and films.", "g_per_cm3": 3.93}, "thermal_conductivity": {"method": "Calculated by the harmonic theory of Allen and Feldman, in r²SCAN+rVV10 without spin, by our plane-wave PAW DFT code. That relaxed the cell's atoms again at its volume, to 0.003 eV/Å, and found its force constants by perturbation theory, at 300 eV and Γ. They were interpolated to 4×4×4 wavevectors. The long-ranged forces of the Born charges are left out in this cell, where the filled and empty levels at that k-point, which may be a defect's, lie within 0.5 eV, and the levels there are smeared by 0.05 eV. A mode's diffusivity sums its couplings to the others by the heat flux, and we gave that sum's delta function a Gaussian's standard deviation of 0.54 meV, which is four spacings of the lower half of the modes. The modes have Bose–Einstein statistics, and the structure is frozen at every temperature. Anharmonicity, the long free paths of sound waves, any electrons' heat and a film's interfaces are left out.", "known_error": "It usually reads low, and it failed its check on changes. For about 35 chalcogenide glasses and films at room temperature, it gave a median of about 0.75 of the measured value, and 0.6 to 1.15 for eight in ten. Most bulk selenides read about 0.7, as did Ge₂Sb₂Te₅, the best-measured film, while one laboratory's films and two Te-rich glasses mostly read high. It followed the changes among bulk Ge–Ga–Se glasses, but among like tellurides it did worse than assuming none. Other temperatures are unchecked, and many such glasses soften or crystallise below 600 K.", "cautions": ["Some of these results are doubtful; see the notes after them."], "at_300_k_w_per_m_k": 0.149, "along_x_y_and_z_at_300_k_w_per_m_k": [0.175, 0.143, 0.129], "by_temperature_w_per_m_k": {"100 K": 0.131, "150 K": 0.141, "200 K": 0.146, "250 K": 0.148, "300 K": 0.149, "400 K": 0.151, "500 K": 0.152, "600 K": 0.152}, "notes_on_the_results": {"cautions": ["In this cell, some interpolated modes away from Γ are imaginary, and are left out."]}}, "run_times": ["r²SCAN+rVV10 relaxation, perturbation theory and Allen–Feldman sums in our DFT code (100 atoms): 697 s on 16 vCPUs (AMD EPYC)."]}